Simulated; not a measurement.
{"formula": "BaGa2SnS6", "space_group": "C2/c", "property": "Mössbauer parameters", "of": {"nucleus": "119Sn"}, "method": {"name": "r²SCAN+rVV10", "program": "dft", "known_error": "In our tests its isomer shifts missed 27 measured ones by 0.12 mm/s on average, and its splittings were typically a quarter off, and too large for tin(II)."}, "notes": ["The parameters are for atoms at rest. Velocities are for the γ ray of 23.87 keV. The splitting has the sign of eQVzz, for the excited level's tabulated quadrupole moment Q of −132 mb (Stone, IAEA, INDC(NDS)-0833, 2021).", "The isomer shift is against CaSnO₃ or SnO₂, from the density at the nucleus by a straight line that is fitted to the measured shifts of 27 sites. How well it ranks similar crystals hasn't been tested.", "Spin–orbit coupling is left out, which can move the gradients at and beside Sn. In our tests it moved some heavy elements' by next to nothing, and Bi's in Bi₂Se₃ by over half."], "caution": "The crystal's structure or ground state is in some doubt; see the notes after the results.", "values": {"sites": {"Sn": {"isomer_shift_mm_per_s": 1.28, "quadrupole_splitting_mm_per_s": -0.49, "Vzz_1e21_V_per_m2": 5.48, "asymmetry": 0.69, "Vzz_axis": "along b"}}}, "structure": {"cell": {"a": 12.714, "b": 11.274, "c": 6.95, "beta": 107.73}, "sites": [["Ba", "4e", 0, 0.1775, 0.25], ["Ga", "8f", 0.2091, 0.0909, 0.7772], ["Sn", "4e", 0, 0.6055, 0.25], ["S", "8f", 0.1026, 0.4168, 0.1331], ["S", "8f", 0.1329, 0.0349, 0.0127], ["S", "8f", 0.1504, 0.2784, 0.6696]], "relaxed_in": "r²SCAN+rVV10", "starting_structure": "a calculated one from the Alexandria database"}, "ground_state": {"method": "r²SCAN+rVV10", "program": "dft", "energy_above_hull_meV_per_atom": 81, "magnetic_order": "none"}, "notes_on_the_results": {"notes": ["By Löwdin's projections, Sn's valence shell holds 1.20 s and 1.91 p electrons, of which the p orbital along the axis of Vzz holds 0.62 electrons, and the two across it 0.65 each on average. These counts move charge from anions to cations, so they compare only between sites with like neighbours, and to about 0.03 electron. In our tests an imbalance of under 0.2 electron followed the gradient poorly. In a few test crystals an s electron was worth about +3.6 mm/s of shift, and a p electron −0.4.", "The remaining notes are on the crystal's structure and ground state.", "The crystal's relaxation moved far from the starting structure.", "At its size, the gap in r²SCAN+rVV10 is typically 20 to 40% too narrow, by our tests, and can be under half the real one."]}, "run_times": {"this_property": ["r²SCAN+rVV10 single point with electric field gradients (20 atoms, 90 k-points): 10 s on 16 vCPUs (AMD EPYC).", "r²SCAN+rVV10 single point (20 atoms, 90 k-points): 19 s on 16 vCPUs (AMD EPYC).", "Together these used 7.7 vCPU-minutes."]}}